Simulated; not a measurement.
{"film": "phosphosilicate glass with one P to eight Si", "gas": "HCl", "method": "Plane-wave PAW DFT in VASP 6.6.1, at Γ, in fixed periodic cells with one neutral molecule or atom of the gas. The learned potential PET-MAD-S 1.6, with D3, proposed the sites and paths, and chose the optimiser's steps. Any structure here was then relaxed on r²SCAN+rVV10's own forces, with a cutoff of 400 eV and VASP's standard PAW datasets for most non-metals. Those settings also gave the vibrations, and leave multiple bonds such as N₂'s about 1% too long. Energies are single points at those structures, with more accurate datasets and a cutoff of 600 eV, in r²SCAN+rVV10, rev-vdW-DF2, PBE0-D3(BJ) and r²SCAN. The last lacks long-range dispersion, and any of them may prefer another site or path than the first's. Spin is assumed to be absent. Energies have no zero-point or thermal term, unless they say so.", "cells": "The film is modelled by 5 periodic cells, with no surface, which were chosen from 12 for a low energy and a wide gap. Each was built from chosen groups, with no dangling bond, by Wooten, Winer and Weaire's bond switching on our own rough springs, at a chosen 2.2 g/cm³, so its chemistry is assumed, and a deposited film has more defects. The learned potential PET-MAD-S 1.6 then relaxed each, with or without a brief anneal, and kept whichever of 50 or more local disturbances lowered it, and r²SCAN+rVV10 relaxed it to zero stress. This case tried 5 of them, with their atoms relaxed again in VASP.", "check_against_measurements": "This case has no verdict of its own. r²SCAN+rVV10's medians, with zero-point energy, were compared with measurements by marks that were set beforehand. For He, Ne, H₂, O₂, Ar and N₂ in plain, melt-quenched amorphous SiO₂ they're 0.07 eV from silica glass's heats of solution on average, and five bind too strongly. That passes the mark of 0.1 eV, but is 64% of their mean size, so it shows little more than that they're small. SiO₂ of ordinary density that was built by bond switching does the same.", "known_errors": "These are in r²SCAN+rVV10, with percentages of the values' mean size. A case's cells scatter by 0.12 eV (33%) on average, as a standard deviation, so a median of five is itself rough. In cells of 22 films, nearly all of light elements, eight k-points, relaxing at the final settings, or single points in a second code (our DFT code) each moved the value by at most 0.006 eV (under 2%) on average, as did eight copies of the cell with one molecule, in the learned potential. A harder search from another seed found a site more than 0.05 eV lower in 1 of 30 cells, by 0.38 eV (57% of that one).", "film_alone": {"atoms_in_a_cell": {"Si": 32, "P": 4, "O": 74}, "density_g_per_cm3": 2.31, "median_gap_at_Γ_eV": {"r²SCAN+rVV10": 5.77, "rev-vdW-DF2": 5.05, "PBE0-D3(BJ)": 7.79, "r²SCAN": 5.9}}, "definitions": "A cell's energy of solution is that of moving one molecule or atom from the vacuum to the lowest site found in that cell, and is negative where it binds. The gas has to stay whole, with no new covalent bond, though it may bind to a metal's ion, and H₂O, NH₃, HF and H₂ to any cation. The potential relaxed it from dozens of starts in each cell, and r²SCAN+rVV10 from the lowest few of those. A real film also has rare sites that cells so small lack, which could hold the first of a gas more tightly. The gas's vibrations are harmonic, with the film held. One whose force constant is negative or under 0.05 eV/Å² is listed as soft, and is raised to that wherever it's used. The film's strain energy is that of its atoms as they stand, with the gas taken away, minus the relaxed film's. Two of the film's atoms count as bonded up to 0.33 Å beyond their covalent radii's sum, but not a metal to a metal, Si or Ge, nor two cations that only share an edge. A bond is listed as broken or made only if their distance also changes by more than 0.5 Å.", "cells_with_a_value": 5, "doubts": ["Some of these results are doubtful; see the notes after them."], "free_gas_in_r²SCAN+rVV10": {"bonds_Å": [1.277], "wavenumbers_per_cm": [2950]}, "median_energy_of_solution_eV": {"r²SCAN+rVV10": -0.47, "rev-vdW-DF2": -0.43, "PBE0-D3(BJ)": -0.45, "r²SCAN": -0.2}, "methods_with_dispersion_agree": {"on_the_sign": true, "spread_eV": 0.04, "as_a_percent_of_r²SCAN+rVV10's": 9}, "r²SCAN+rVV10's_median_with_the_gas's_zero-point_energy_eV": -0.42, "by_cell": {"cell 1": {"energy_above_the_free_gas_eV": {"r²SCAN+rVV10": -0.44, "rev-vdW-DF2": -0.38, "PBE0-D3(BJ)": -0.41, "r²SCAN": -0.17}, "r²SCAN+rVV10": {"zero-point_energy_above_the_free_gas's_eV": 0.05, "gas's_wavenumbers_per_cm": [50, 80, 120, 350, 460, 2690], "gas's_bonds_Å": [1.296], "nearest_contacts_Å": "H···O 1.86, H···Si 2.79, H···Si 3.02, H···O 3.04, H···O 3.05, H···O 3.13", "gas's_Bader_charge": 0.0, "from_its_centre_to_the_untouched_film's_nearest_atom_Å": 3.06, "film's_largest_move_Å": "O 0.07", "film's_strain_energy_eV": 0.04, "film's_bonds_changed": "none", "gas's_atoms_from_its_centre_Å": "Cl -0.01 -0.03 -0.01; H 0.30 1.11 0.52", "film's_atoms_within_4_Å_of_that_centre": "O 0.41 2.95 0.79; O -1.73 -2.07 1.77; O 2.21 -1.05 -2.17; O 0.03 -0.37 -3.40; O -0.09 -3.45 0.23; Si -0.43 -3.04 1.76; O -1.68 3.02 -0.78; O 0.85 -2.38 2.52; Si -0.23 3.64 -0.54; O -3.48 1.25 0.03; O 0.66 3.20 -1.78; Si 1.63 -0.12 -3.36; O 3.91 -0.35 -0.31; O 1.99 1.44 -3.12"}}, "cell 2": {"energy_above_the_free_gas_eV": {"r²SCAN+rVV10": -0.48, "rev-vdW-DF2": -0.43, "PBE0-D3(BJ)": -0.45, "r²SCAN": -0.22}, "r²SCAN+rVV10": {"zero-point_energy_above_the_free_gas's_eV": 0.06, "gas's_wavenumbers_per_cm": [80, 100, 130, 490, 540, 2560], "gas's_bonds_Å": [1.307], "nearest_contacts_Å": "H···O 1.78, H···O 2.53, H···O 2.93, H···P 3.04, Cl···O 3.23, Cl···O 3.24", "gas's_Bader_charge": -0.01, "from_its_centre_to_the_untouched_film's_nearest_atom_Å": 3.03, "film's_largest_move_Å": "O 0.08", "film's_strain_energy_eV": 0.06, "film's_bonds_changed": "none", "gas's_atoms_from_its_centre_Å": "Cl 0.04 0.00 0.01; H -1.23 0.16 -0.27", "film's_atoms_within_4_Å_of_that_centre": "O -2.94 0.42 -0.70; O -2.28 -2.08 0.26; O -0.30 -2.85 -1.49; O -0.78 2.86 -1.32; O 1.82 2.52 -0.96; O 2.14 0.77 2.35; O -0.40 1.29 2.98; O 2.26 0.35 -2.47; Si -1.49 -3.29 -0.47; Si 1.11 1.87 3.00; Si 0.66 3.61 -1.24; Si 2.81 1.79 -2.00; Si -0.43 -2.39 -3.05; O -1.77 -1.47 -3.15; O 0.86 -1.57 -3.54"}}, "cell 3": {"energy_above_the_free_gas_eV": {"r²SCAN+rVV10": -0.47, "rev-vdW-DF2": -0.44, "PBE0-D3(BJ)": -0.45, "r²SCAN": -0.2}, "r²SCAN+rVV10": {"zero-point_energy_above_the_free_gas's_eV": 0.05, "gas's_wavenumbers_per_cm": [30, 80, 110, 350, 440, 2740], "gas's_bonds_Å": [1.293], "nearest_contacts_Å": "H···O 1.96, H···O 2.86, H···Si 2.90, H···O 2.93, H···Si 3.03, H···O 3.31", "gas's_Bader_charge": -0.01, "from_its_centre_to_the_untouched_film's_nearest_atom_Å": 3.22, "film's_largest_move_Å": "O 0.03", "film's_strain_energy_eV": 0.03, "film's_bonds_changed": "none", "gas's_atoms_from_its_centre_Å": "Cl 0.01 -0.03 0.00; H -0.43 1.18 -0.01", "film's_atoms_within_4_Å_of_that_centre": "O -1.13 2.98 -0.34; O 0.62 2.10 2.56; O -1.41 -2.99 -0.93; O 1.10 -0.33 3.26; O 1.00 -3.14 -1.07; O -0.06 -3.29 1.10; O -1.56 1.81 -2.57; O 2.67 -1.37 -1.86; O -0.61 -0.53 -3.51; Si 1.81 1.09 3.00; O 3.00 1.13 1.89; O 3.63 0.77 -0.65; P -0.19 -3.81 -0.36; Si -1.07 3.24 -1.95; Si 3.78 -0.82 -0.86"}}, "cell 4": {"energy_above_the_free_gas_eV": {"r²SCAN+rVV10": -0.39, "rev-vdW-DF2": -0.24, "PBE0-D3(BJ)": -0.34, "r²SCAN": -0.1}, "r²SCAN+rVV10": {"zero-point_energy_above_the_free_gas's_eV": 0.06, "gas's_wavenumbers_per_cm": [50, 140, 180, 660, 840, 2060], "gas's_bonds_Å": [1.346], "nearest_contacts_Å": "H···O 1.59, H···O 2.38, H···P 2.49, H···O 2.81, H···O 2.83, H···Si 2.99", "gas's_Bader_charge": -0.03, "from_its_centre_to_the_untouched_film's_nearest_atom_Å": 2.68, "film's_largest_move_Å": "O 0.33", "film's_strain_energy_eV": 0.18, "film's_bonds_changed": "none", "gas's_atoms_from_its_centre_Å": "Cl 0.01 -0.02 -0.03; H -0.33 0.71 1.05", "film's_atoms_within_4_Å_of_that_centre": "O -2.64 0.99 0.56; O -0.45 1.51 2.42; O 2.15 -1.37 -1.63; O 2.85 -0.69 0.91; Si -2.41 2.20 -0.51; O -1.15 3.13 -0.18; O 0.17 1.51 -2.99; O 1.50 0.03 3.07; O 0.38 -3.22 -1.09; O -2.29 1.61 -2.02; Si 2.76 0.40 2.06; O 2.59 1.85 1.38; Si 3.30 -1.14 -0.55; P 0.14 0.69 3.49; O -1.23 -0.61 -3.30; Si -1.34 0.98 -3.19; O 1.22 3.33 -1.24; Si 1.45 -2.73 -2.17; O -3.55 -1.44 0.74; Si 0.22 3.96 -0.12"}}, "cell 5": {"energy_above_the_free_gas_eV": {"r²SCAN+rVV10": -0.52, "rev-vdW-DF2": -0.46, "PBE0-D3(BJ)": -0.47, "r²SCAN": -0.25}, "r²SCAN+rVV10": {"zero-point_energy_above_the_free_gas's_eV": 0.06, "gas's_wavenumbers_per_cm": [80, 100, 120, 590, 670, 2360], "gas's_bonds_Å": [1.323], "nearest_contacts_Å": "H···O 1.76, H···P 2.54, H···O 2.85, H···O 2.86, H···O 3.00, H···O 3.01", "gas's_Bader_charge": -0.03, "from_its_centre_to_the_untouched_film's_nearest_atom_Å": 2.96, "film's_largest_move_Å": "O 0.69", "film's_strain_energy_eV": 0.1, "film's_bonds_changed": "none", "gas's_atoms_from_its_centre_Å": "Cl -0.03 0.00 0.02; H 0.99 0.15 -0.81", "film's_atoms_within_4_Å_of_that_centre": "O 2.08 0.86 -2.00; O 0.55 -2.50 -1.76; O 2.56 1.07 1.57; O 0.32 2.69 -1.94; O -1.91 -2.03 1.87; O -2.27 2.01 -1.62; P 1.84 2.30 -1.87; O 0.81 3.08 1.58; O -2.67 -2.31 -0.49; O -0.91 -0.46 3.45; Si 2.27 2.58 1.11; O -1.71 -1.61 -2.80; O 2.33 2.83 -0.49; Si -1.10 2.35 -2.68; Si -0.21 -2.06 -3.11; P -0.99 -1.99 3.13; O 2.84 -1.53 2.09; O 0.63 -0.82 -3.78; Si 2.82 -0.05 2.71; O 3.12 -2.24 -0.95; O -0.92 1.08 -3.72"}}}, "notes_on_the_results": {"doubts": ["The gas broke up or bonded to the film in 48 of the learned potential's 1038 relaxations to a site. Those runs are left out. Many starts force it into tight places, so that share isn't a likelihood. Such a reaction could hold it more tightly, or carry it through in another form."]}, "run_times": ["r²SCAN+rVV10 relaxation and vibrations of the free gas, in VASP (2 atoms): 303 s on 16 vCPUs (Intel Xeon).", "single points in r²SCAN+rVV10, then rev-vdW-DF2, then r²SCAN, then PBE0-D3(BJ), in VASP, 16 runs (2 to 112 atoms): 176 to 1,854 s each on 16 vCPUs (AMD EPYC, Intel Xeon).", "r²SCAN+rVV10 relaxation of the film alone, in VASP, 11 runs (110 atoms): 235 to 931 s each on 16 vCPUs (AMD EPYC, Intel Xeon).", "the search for sites and paths with the learned potential PET-MAD-S 1.6, 5 runs (112 atoms): 2,387 to 11,071 s each on 16 vCPUs (AMD EPYC, Intel Xeon).", "r²SCAN+rVV10 relaxation of the gas at a site, in VASP, 19 runs (112 atoms): 148 to 568 s each on 16 vCPUs (AMD EPYC, Intel Xeon).", "r²SCAN+rVV10 search for the saddle at a top, in VASP, 17 runs (112 atoms): 243 to 1,318 s each on 16 vCPUs (AMD EPYC, Intel Xeon).", "r²SCAN+rVV10 relaxations from both sides of the highest top, in VASP, 5 runs (112 atoms): 1,319 to 1,946 s each on 16 vCPUs (AMD EPYC, Intel Xeon).", "single points in r²SCAN+rVV10, in VASP, 10 runs (110 atoms): 192 to 381 s each on 16 vCPUs (AMD EPYC, Intel Xeon).", "r²SCAN+rVV10 vibrations of the gas in the held film, in VASP, 10 runs (112 atoms): 524 to 1,074 s each on 16 vCPUs (AMD EPYC, Intel Xeon)."]}